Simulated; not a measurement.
{"formula": "Ti3Ni4Zn2", "space_group": "P-3m1", "property": "electric field gradients and quadrupole couplings", "method": {"name": "r²SCAN", "program": "our DFT code", "known_error": "In our tests on 74 crystals, 83 quadrupole couplings of various elements lay typically 10% from the measured ones, and within 25% four times in five, though small ones can be far off."}, "notes": ["The gradients are for atoms at rest. Vzz is the tensor's principal value of largest size. A coupling is the size of eQVzz/h, for the isotope's tabulated quadrupole moment Q (Stone, IAEA, INDC(NDS)-0833, 2021). A site's number counts its element's sites in the structure's order."], "caution": "Some of these results are doubtful; see the notes after them.", "structure": {"cell": {"a": 4.12, "c": 7.793}, "sites": [["Ti", "1a", 0, 0, 0], ["Ti", "2d", "1/3", "2/3", 0.4151], ["Ni", "2c", 0, 0, 0.3369], ["Ni", "2d", "1/3", "2/3", 0.0948], ["Zn", "2d", "1/3", "2/3", 0.7784]], "relaxed_in": "r²SCAN", "starting_structure": "a calculated one from the Alexandria database"}, "values": {"sites": {"Ti1": {"Vzz_1e21_V_per_m2": 1.62, "asymmetry": 0.0, "isotope": "49Ti", "quadrupole_coupling_size_MHz": 9.67, "highest_NQR_line_MHz": 2.07}, "Ti2": {"Vzz_1e21_V_per_m2": -0.4, "asymmetry": 0.0, "isotope": "49Ti", "quadrupole_coupling_size_MHz": 2.38, "highest_NQR_line_MHz": 0.511}, "Ni1": {"Vzz_1e21_V_per_m2": -2.3, "asymmetry": 0.0, "isotope": "61Ni", "quadrupole_coupling_size_MHz": 9.0, "highest_NQR_line_MHz": 4.5}, "Ni2": {"Vzz_1e21_V_per_m2": -0.13, "asymmetry": 0.0, "isotope": "61Ni", "quadrupole_coupling_size_MHz": 0.505, "highest_NQR_line_MHz": 0.252}, "Zn": {"Vzz_1e21_V_per_m2": -1.08, "asymmetry": 0.0, "Vzz_axis": "along c (towards a neighbouring Ni)", "isotope": "67Zn", "quadrupole_coupling_size_MHz": 3.17, "highest_NQR_line_MHz": 0.951}}}, "ground_state": {"method": "r²SCAN", "program": "our DFT code", "energy_above_hull_meV_per_atom": 41, "magnetic_order": "none"}, "notes_on_the_results": {"notes": ["The gradient at Ni1 and Ni2 is less sure than the known error says. In our repeats of gradients over 0.3 × 10²¹ V/m² that passed our other checks, our DFT code's and VASP's sizes differed by over a quarter at 17 of 48 sites of Ni and 12 of 44 of Ir, against 4% of all others.", "At Ti1, Ti2, Ni1 and Ni2, a coarser mesh of k-points may change the gradient by up to a quarter, or by 0.04 × 10²¹ V/m² where it is small."]}, "run_times": {"this_property": ["Our DFT code, r²SCAN single point with electric field gradients, 2 runs (9 atoms): 20 s (1,944 k-points) and 29 s (4,400 k-points) on 16 vCPUs (AMD EPYC)."]}}